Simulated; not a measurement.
{"formula": "Mg4B6O12S", "space_group": "I-43m", "property": "Seebeck coefficient against doping and temperature", "of": {"carriers": "electrons"}, "method": {"name": "Boltzmann equation at a constant relaxation time, on HSE06's bands with spin–orbit coupling, as our own script fitted them to its levels and r²SCAN's", "program": "The DFT code and BoltzTraP2 26.3.1", "known_error": "In our only tests with gaps over 1 eV in r²SCAN, on three oxides and TiCoSb, whose gaps reach 2.2 eV, it fell short of all 14 measured coefficients, typically by a third."}, "notes": ["BoltzTraP2 interpolated the bands from 37 k-points that symmetry leaves distinct, and misses further points near the edges by about 1 meV.", "Each mass is that of one parabolic band with as many electrons and the same conductivity or Seebeck coefficient.", "While one sign of carrier conducts, the coefficient depends on how the relaxation time changes with energy, and not on its length. The second set of values has scattering in proportion to the density of states, which in doped crystals missed measurements by more, nearly always falling short, and sometimes had the wrong sign.", "The highest power factor is sought among the dopings of 10¹⁷ to 10²¹ per cm³ that give the coefficient the carriers' own sign, and leave the Fermi level within 0.5 eV of the gap.", "Doping only moves the Fermi level in the static crystal's bands, which is crude at 10²¹ per cm³. Phonon drag and polarons are left out, and whether the crystal can be so doped or so heated isn't calculated.", "The remaining notes are on the crystal's structure and ground state.", "The gap in r²SCAN is typically 20 to 30% too narrow, by our tests."], "caution": "Some of these results are doubtful; see the notes after them.", "structure": {"cell": {"a": 7.682}, "sites": [["Mg", "8c", 0.1803, 0.1803, 0.1803], ["B", "12d", 0.25, 0.5, 0], ["O", "24g", 0.1451, 0.1451, 0.4303], ["S", "2a", 0, 0, 0]], "relaxed_in": "r²SCAN", "starting_structure": "a guess, made by putting other elements into another crystal's structure, and relaxing or resizing it with learned potentials"}, "values": {"net_doping_per_cm3": [1e+18, 1e+19, 1e+20, 1e+21], "seebeck_coefficient_microvolt_per_K": {"300 K": [-406, -215, -70, null], "600 K": [-496, -301, -126, null], "900 K": [-550, -353, -169, null]}, "seebeck_coefficient_with_scattering_by_density_of_states_microvolt_per_K": {"300 K": [-355, -171, -44, null], "600 K": [-446, -252, -87, null], "900 K": [-498, -302, -123, null]}, "conductivity_over_relaxation_time_1e18_per_ohm_m_s": {"300 K": [0.055, 0.54, 5.1, null], "600 K": [0.053, 0.52, 5.0, null], "900 K": [0.051, 0.5, 4.9, null]}, "fermi_level_above_the_conduction_band_bottom_eV": {"300 K": [-0.06, 0.01, 0.15, null], "600 K": [-0.17, -0.04, 0.13, null], "900 K": [-0.3, -0.12, 0.1, null]}, "conductivity_mass_in_electron_masses": {"300 K": [0.52, 0.52, 0.55, null], "600 K": [0.54, 0.54, 0.56, null], "900 K": [0.56, 0.56, 0.58, null]}, "seebeck_mass_in_electron_masses": {"300 K": [0.5, 0.51, 0.52, null], "600 K": [0.51, 0.51, 0.52, null], "900 K": [0.52, 0.52, 0.52, null]}, "highest_power_factor_over_relaxation_time_1e10_W_per_m_K2_s": {"300 K": 2.9, "600 K": 8.0, "900 K": 14}, "doping_at_that_power_factor_per_cm3": {"300 K": 3e+19, "600 K": 9e+19, "900 K": 2e+20}, "seebeck_coefficient_at_that_power_factor_microvolt_per_K": {"300 K": -129, "600 K": -136, "900 K": -137}, "gap_of_these_bands_eV": 7.27}, "ground_state": {"method": "r²SCAN", "program": "dft", "energy_above_hull_meV_per_atom": 0, "magnetic_order": "none"}, "notes_on_the_results": {"notes": ["The bands are r²SCAN's, corrected by a fit to HSE06's own levels at 37 k-points. Near the edges the fit misses a point that is left out of it by about 17 meV, on average.", "The bands have a gap of 7.27 eV, against a gap of 6.43 eV in r²SCAN with spin–orbit coupling.", "Within 0.3 eV of their bottom, the conduction bands have minima at Γ (one valley). Near the valence band's top the fit misses one of HSE06's own levels by 61 meV.", "A null Seebeck coefficient at one doping is where the Fermi level would lie over 0.5 eV beyond the gap, which wasn't calculated."]}, "run_times": {"this_property": ["r²SCAN+SOC single point with band energies, 5 runs (23 atoms, 4×4×4 k-mesh): from 10 s (bands at 5 k-points) to 21 s (bands at 28 k-points) on 16 vCPUs, summing to 79 s.", "Gaussian-process model of a hybrid's correction to the bands, 4 runs: 1 to 2 s each on 4 vCPUs (AMD EPYC), summing to 7 s.", "HSE06+SOC single point with band energies, 4 runs (23 atoms, 3×3×3 k-mesh, light settings): from 73 s (bands at 5 k-points) to 1.9 min (bands at 10 k-points) on 16 vCPUs (AMD EPYC), summing to 6.0 min.", "BoltzTraP2, band interpolation and Boltzmann transport (23 atoms, 24 bands, 37 irreducible k-points): 12 s on 4 vCPUs (AMD EPYC).", "BoltzTraP2, band interpolation and search for valleys (23 atoms, 24 bands, 37 irreducible k-points): 4 s on 4 vCPUs (AMD EPYC).", "Together these used 2.0 vCPU-hours."]}}